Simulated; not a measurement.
{"formula": "MnNbO4", "space_group": "P2/c", "property": "effective masses", "method": {"name": "r²SCAN+U without spin–orbit coupling or phonons, as the bare bands' conductivity masses, averaged over each edge's carriers at 300 K", "program": "The DFT code and BoltzTraP2 26.3.1", "known_error": "We have no test on magnets, whose masses depend strongly on the functional and the U."}, "notes": ["A carrier's mass is the harmonic mean over directions.", "The distance to the next band is the least at one k-point, among the states within 0.1 eV of the edge.", "The moments are held in their order, which a real crystal may have lost at 300 K. Another order, even of nearly the same energy, can halve or double a heavy mass.", "These masses can depend strongly on the U, and with the same U two codes differed by a quarter in one of our tests. Real carriers in such a crystal may hop as small polarons, which are left out.", "The remaining notes are on the crystal's structure and ground state.", "In our tests on oxides, the gap in r²SCAN with a U missed measured ones by 0.5 eV on average, and was about as often too wide as too narrow.", "r²SCAN+U can choose the wrong magnetic order, or give one to a crystal that really has none."], "caution": "Some of these results are doubtful; see the notes after them.", "values": {"electron_mass_mₑ": 1.5, "electron_masses_by_direction_mₑ": {"at 20° from [10−1]": 0.96, "at 23° from the normal to the bc plane": 1.9, "along b": 2.0}, "electron_density_of_states_mass_mₑ": 1.5, "effective_density_of_conduction_states_at_300_K_per_cm3": 4.4e+19, "distance_to_the_next_conduction_band_of_its_spin_eV": 0.23, "hole_mass_mₑ": 1.1, "hole_masses_by_direction_mₑ": {"at 8° from [10−1]": 0.57, "along b": 1.2, "at 5° from [101]": 5.2}, "hole_density_of_states_mass_mₑ": 1.5, "effective_density_of_valence_states_at_300_K_per_cm3": 4.4e+19, "distance_to_the_next_valence_band_of_its_spin_eV": 0.59}, "structure": {"cell": {"a": 4.665, "b": 5.686, "c": 4.963, "beta": 91.63}, "sites": [["Mn", "2e", 0, 0.1595, 0.25], ["Nb", "2f", 0.5, 0.6724, 0.25], ["O", "4g", 0.2268, 0.1242, 0.5698], ["O", "4g", 0.278, 0.3861, 0.0721]], "relaxed_in": "r²SCAN+U (U = 1.7 eV on Mn)", "starting_structure": "a calculated one from the Alexandria database"}, "ground_state": {"method": "r²SCAN+U", "program": "dft", "energy_above_hull_meV_per_atom": 17, "magnetic_order": "antiferromagnetic"}, "notes_on_the_results": {"notes": ["The gap of these bands, 0.80 eV, is well under HSE06's, 2.05, but HSE06 can overstate the gaps of such compounds, so either may be the nearer.", "The magnetic cell is twice as large as the crystal's primitive cell. That folds the bands, so the next band can be the same one, brought from another wavevector."]}, "run_times": {"this_property": ["r²SCAN+U single point with band energies, 5 runs (24 atoms, 150 k-points, spin-polarised): from 27 s (bands at 67 k-points) to 1.7 min (bands at 320 k-points) on 16 vCPUs (AMD EPYC), summing to 4.5 min.", "BoltzTraP2, band interpolation and Boltzmann transport (24 atoms, 8 bands, 586 irreducible k-points): 6 s on 4 vCPUs (AMD EPYC).", "Together these used 73 vCPU-minutes."]}}